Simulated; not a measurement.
{"formula": "LaRuPO", "space_group": "P4/nmm", "property": "relaxed structure and formation energy", "method": {"name": "r²SCAN", "program": "dft", "known_error": "On compounds other than oxides and halides in our tests, it missed measured formation enthalpies by 0.06 eV per atom and volumes by 1.6% on average. Its competing phases and elements may have used any of our builds. Put on one zero, their energies agreed within 0.13 meV per atom in nine of ten, but about one magnetic run in fifty ended in another state."}, "notes": ["A learned potential took the relaxation's first steps, and DFT finished it. No distortion of lower symmetry was looked for, except any that an order of spins or orbitals brings, so the crystal may be unstable against one.", "The hull is built from a list of measured and predicted phases of these elements, in the same method. Most of those were relaxed by a learned potential and then loosely by DFT, which in a few left the potential's cell as it was.", "In our tests the cohesive energies of 22 transition metals missed by 0.4 eV per atom on average, and a compound carries its elements' errors in proportion.", "The states at the Fermi level are averaged over about 0.1 eV.", "Our list of phases has no other structure of this formula, so none was compared."], "values": {"formation_energy_eV_per_atom": -2.252, "energy_above_hull_meV_per_atom": 0, "cohesive_energy_eV_per_atom": 6.37, "band_gap_eV": 0.0, "states_at_fermi_level_per_eV_per_atom": 0.3, "unenhanced_sommerfeld_coefficient_mJ_per_K2_per_mol_of_atoms": 0.7, "density_g_per_cm3": 6.84, "volume_Å3_per_atom": 17.41, "magnetic_order": "none", "dimensions_of_bonding": 3, "is_polar": false, "nearest_neighbours_Å": {"Ru–P": 2.32, "La–O": 2.37}, "neighbours": {"La": "4 O at 2.37 Å and 4 P at 3.42 Å", "Ru": "4 P at 2.32 Å and 4 Ru at 2.86 Å [RuP₄ tetrahedron, angles 104 to 121°]", "P": "4 Ru at 2.32 Å and 4 La at 3.42 Å", "O": "4 La at 2.37 Å"}, "shortest_distances_of_other_pairs_Å": {"La–Ru": 3.64, "La–La": 3.78}, "lowest_mixture_of_other_formulas": [{"formula": "La2O3", "space_group": "P-3m1", "share_of_atoms": 0.417, "formation_energy_eV_per_atom": -3.683, "structure_is_from": "the Materials Project"}, {"formula": "LaRu2P2", "space_group": "I4/mmm", "share_of_atoms": 0.417, "formation_energy_eV_per_atom": -1.155, "structure_is_from": "the Materials Project"}, {"formula": "RuP", "space_group": "Pnma", "share_of_atoms": 0.167, "formation_energy_eV_per_atom": -0.631, "structure_is_from": "the Materials Project"}], "energy_above_that_mixture_meV_per_atom": -131}, "measured": ["Measured: Sommerfeld coefficient 0.975 mJ/(K²·mol of atoms) (ZrCuSiAs type).", "Measured: band gap 0 eV (ZrCuSiAs type, a metal, no gap)."], "structure": {"origin_choice": 2, "cell": {"a": 4.043, "c": 8.524}, "sites": [["La", "2c", 0.25, 0.25, 0.3553], ["Ru", "2a", 0.75, 0.25, 0], ["P", "2c", 0.25, 0.25, 0.8653], ["O", "2b", 0.75, 0.25, 0.5]], "relaxed_in": "r²SCAN", "before_relaxation": {"source": "a calculated one, made by putting other elements into a structure from the Materials Project or the Crystallography Open Database and relaxing it with the learned potential PET-OMat", "space_group": "P4/nmm", "origin_choice": 2, "cell": {"a": 4.067, "c": 8.479}, "sites": [["La", "2c", 0.25, 0.25, 0.3554], ["Ru", "2a", 0.75, 0.25, 0], ["P", "2c", 0.25, 0.25, 0.8647], ["O", "2b", 0.75, 0.25, 0.5]]}}, "notes_on_the_results": {"notes": ["Through its 4 P and 4 O, La shares faces with 4 La, edges with 4 La and 4 Ru, and corners with 4 La and 8 Ru. Through its 4 P, Ru shares edges with 4 La and 4 Ru, and corners with 8 La and 4 Ru (Ru–P–Ru 121°).", "The formation energy is relative to double hcp La, hcp Ru, black P (measured enthalpies usually start from red P or else from white P, which lies higher) and O₂ molecules.", "The relaxed crystal is itself among the listed phases, one built by analogy with a form of CeRuPO.", "No lower state came from starting with parallel spins.", "Its electrons could fill whole bands, but these overlap the next by at least 1.11 eV."]}, "run_times": {"relaxation_and_ground_state": ["The learned potential PET-MAD, first guess at the structure, which DFT may not use (8 atoms): 9 s on 4 vCPUs (Intel Xeon).", "r²SCAN single point, 5 runs (8 atoms): from 7 s (216 k-points, light settings) to 24 s (576 k-points) on 4 vCPUs (AMD EPYC), summing to 63 s.", "r²SCAN relaxation (8 atoms, 294 k-points, 6 steps): 16 s on 4 vCPUs (AMD EPYC).", "r²SCAN single point with band energies (8 atoms, 294 k-points, bands at 160 k-points): 17 s on 4 vCPUs (AMD EPYC).", "Together these used 7.0 vCPU-minutes."]}}